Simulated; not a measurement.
{"formula": "Ag3Mn(PO4)2", "space_group": "P-1", "property": "magnetic ordering temperature, exchange couplings and magnons", "method": {"name": "r²SCAN+U (U = 1.7 eV on Mn) fit to collinear orders' energies, with a classical Monte Carlo", "program": "The DFT code and UppASD 6.0.2", "known_error": "On oxides and fluorides with a U it was mostly too low, and came within a quarter of the measured ordering temperature for 7 of 9 in our first test but only 1 of 11 in a second, where it gave 0.1 to 2 times the measured one, and it was far too high for a ferromagnetic iodide."}, "notes": ["The couplings are from the energies of collinear orders, with the relaxed crystal held. 14 runs were made, in cells of up to 28 atoms. The k-meshes have 32 to 45 points.", "The magnons are from linear spin-wave theory without anisotropy.", "The Curie–Weiss temperature is much rougher than an ordering temperature, and can have the wrong sign where couplings compete.", "A coupling's neighbours are the number of such pairs that an atom of its first site has, on average.", "With the same couplings, quantum spins S would have mean-field and Curie–Weiss temperatures (S + 1)/S times as large as these classical ones.", "With a U the couplings and magnons may still be too strong. Classical spins order too low, which can hide that in the temperature.", "The remaining notes are on the crystal's structure and ground state.", "In our tests on oxides, the gap in r²SCAN with a U missed measured ones by 0.5 eV on average, and was about as often too wide as too narrow.", "r²SCAN+U can choose the wrong magnetic order, or give one to a crystal that really has none."], "caution": "Some of these results are doubtful; see the notes after them.", "structure": {"cell": {"a": 4.773, "b": 5.228, "c": 7.63, "alpha": 83.41, "beta": 85.23, "gamma": 64.31}, "sites": [["Ag", "1a", 0, 0, 0], ["Ag", "2i", 0.3697, 0.3561, 0.1433], ["Mn", "1b", 0, 0, 0.5], ["P", "2i", 0.3537, 0.3035, 0.7011], ["O", "2i", 0.1884, 0.2274, 0.5684], ["O", "2i", 0.2189, 0.2726, 0.8909], ["O", "2i", 0.2935, 0.9079, 0.2976], ["O", "2i", 0.3183, 0.6111, 0.6642]], "relaxed_in": "r²SCAN+U (U = 1.7 eV on Mn)", "starting_structure": "a guess, made by putting other elements into another crystal's structure, and relaxing or resizing it with learned potentials"}, "values": {"neel_temperature_K": 5.0, "mean_field_temperature_K": 12, "curie_weiss_temperature_K": -13, "model_keeps_the_order": true, "magnon_bandwidth_meV": 1.6, "fastest_magnon_speed_km_per_s": 1.2, "slowest_magnon_speed_km_per_s": 0.11, "mean_spins_with_what_they_induce_μB": {"Mn": 4.0}, "chief_couplings": [{"pair": "Mn–Mn", "distance_Å": 4.77, "neighbours": 2, "spins": "opposed", "J_meV": -0.41}, {"pair": "Mn–Mn", "distance_Å": 5.23, "neighbours": 2, "spins": "parallel", "J_meV": -0.07}, {"pair": "Mn–Mn", "distance_Å": 5.34, "neighbours": 2, "spins": "opposed", "J_meV": -1.21}, {"pair": "Mn–Mn", "distance_Å": 7.63, "neighbours": 2, "spins": "opposed", "J_meV": -0.01}, {"pair": "Mn–Mn", "distance_Å": 8.66, "neighbours": 2, "spins": "parallel", "J_meV": 0.0}, {"pair": "Mn–Mn", "distance_Å": 8.74, "neighbours": 2, "spins": "opposed", "J_meV": 0.0}, {"pair": "Mn–Mn", "distance_Å": 9.14, "neighbours": 2, "spins": "parallel", "J_meV": 0.0}]}, "ground_state": {"method": "r²SCAN+U", "program": "dft", "energy_above_hull_meV_per_atom": 0, "magnetic_order": "antiferromagnetic"}, "notes_on_the_results": {"notes": ["They are fitted to E = −Σ J e·e over pairs of unit vectors, so a positive J favours parallel spins. There are 7 couplings, out to 9.1 Å, which take in those of longer bonds. The fit has no separate term for 2 bonds within that reach. They have as many terms as there are energies, so nothing tests the fit.", "All of one atom's couplings add up to: Mn +3.11 meV. In such a sum each counts as positive where it favours this order. In the model, parallel spins lie 3.2 meV per spin above this order, with the structure held.", "In the model this order is stable against every small turn, so no spiral, canting or other order lies lower.", "In one direction its order has next to no stiffness, since its layers or chains are hardly coupled or since couplings cancel, and a lone layer or chain of such spins never quite orders. So the Monte Carlo's figure is only an estimate: the temperature at which the order spreads across the finite sample that was simulated, or across one of its layers. Whether and where the real crystal orders would depend on its anisotropy and on quantum fluctuations, which are left out."]}, "run_times": {"this_property": ["r²SCAN+U single point, 14 runs (28 atoms, spin-polarised): from 15 s to 29 s (both of those: 40 k-points) on 16 vCPUs (AMD EPYC), summing to 4.2 min.", "UppASD, classical Heisenberg Monte Carlo temperature scan with the model's ground state and spin waves (2 spins and 14 couplings per cell, supercells of some thousands of spins): 24 s on 16 vCPUs (Intel Xeon).", "Together these used 74 vCPU-minutes."]}}